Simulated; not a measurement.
{"formula": "Ba2MgAg2", "space_group": "C2/m", "property": "relaxed structure and formation energy", "method": {"name": "r²SCAN", "program": "dft", "known_error": "On alloys and other crystals with few anions or none in our tests, it missed measured formation enthalpies by 0.05 eV per atom and volumes by 1.5% on average. Its competing phases and elements may have used any of our builds. Put on one zero, their energies agreed within 0.13 meV per atom in nine of ten, but about one magnetic run in fifty ended in another state."}, "notes": ["A learned potential took the relaxation's first steps, and DFT finished it. No distortion of lower symmetry was looked for, except any that an order of spins or orbitals brings, so the crystal may be unstable against one.", "The hull is built from a list of measured and predicted phases of these elements, in the same method. Most of those were relaxed by a learned potential and then loosely by DFT, which in a few left the potential's cell as it was.", "In our tests the cohesive energies of 22 transition metals missed by 0.4 eV per atom on average, and a compound carries its elements' errors in proportion.", "The states at the Fermi level are averaged over about 0.1 eV.", "A label such as Ba1 counts that element's sites, in the structure's order.", "The formation energy is relative to bcc Ba, hcp Mg and fcc Ag.", "Our list of phases has no other structure of this formula, so none was compared."], "values": {"formation_energy_eV_per_atom": -0.218, "energy_above_hull_meV_per_atom": 18, "cohesive_energy_eV_per_atom": 2.52, "band_gap_eV": 0.0, "states_at_fermi_level_per_eV_per_atom": 0.65, "unenhanced_sommerfeld_coefficient_mJ_per_K2_per_mol_of_atoms": 1.53, "density_g_per_cm3": 5.1, "volume_Å3_per_atom": 33.54, "magnetic_order": "none", "dimensions_of_bonding": 3, "is_polar": false, "nearest_neighbours_Å": {"Ag–Ag": 2.88, "Mg–Ag": 2.9, "Ba–Ag": 3.41}, "neighbours": {"Ba1": "6 Ag (2 at 3.41, 2 at 3.47 and 2 at 3.58 Å), 4 Mg (1 at 3.61, 2 at 3.70 and 1 at 4.01 Å) and 4 Ba (1 at 4.16, 2 at 4.37 and 1 at 4.38 Å)", "Ba2": "6 Ag (5 at 3.43 to 3.61 and 1 at 4.25 Å), 2 Mg at 3.82 Å and 4 Ba (1 at 4.34, 2 at 4.37 and 1 at 4.38 Å)", "Mg": "4 Ag (2 at 2.90, 1 at 2.96 and 1 at 3.17 Å), 2 Mg at 3.45 Å and 6 Ba at 3.61 to 4.01 Å", "Ag1": "3 Mg (2 at 2.90 and 1 at 2.96 Å), 1 Ag at 3.05 Å and 5 Ba (2 at 3.41, 1 at 3.47 and 2 at 3.58 Å)", "Ag2": "1 Ag at 2.88 Å, 1 Mg at 3.17 Å and 7 Ba (6 at 3.43 to 3.61 and 1 at 4.25 Å)"}, "lowest_mixture_of_other_formulas": [{"formula": "BaAg", "space_group": "Pnma", "share_of_atoms": 0.6, "formation_energy_eV_per_atom": -0.267, "structure_is_from": "the Materials Project"}, {"formula": "BaMg2Ag", "space_group": "Cmcm", "share_of_atoms": 0.4, "formation_energy_eV_per_atom": -0.19, "structure_is_from": "Alexandria"}], "energy_above_that_mixture_meV_per_atom": 18}, "structure": {"cell": {"a": 13.477, "b": 4.731, "c": 12.116, "beta": 119.74}, "sites": [["Ba", "4i", 0.0037, 0, 0.1736], ["Ba", "4i", 0.1849, 0, 0.6181], ["Mg", "4i", 0.2707, 0, 0.1131], ["Ag", "4i", 0.3706, 0, 0.9433], ["Ag", "4i", 0.5011, 0, 0.6196]], "relaxed_in": "r²SCAN", "before_relaxation": {"source": "a calculated one from the Alexandria database", "space_group": "C2/m", "cell": {"a": 13.047, "b": 4.875, "c": 12.199, "beta": 119.26}, "sites": [["Ba", "4i", 0.0015, 0, 0.1715], ["Ba", "4i", 0.1873, 0, 0.6138], ["Mg", "4i", 0.2726, 0, 0.1208], ["Ag", "4i", 0.3654, 0, 0.9414], ["Ag", "4i", 0.4962, 0, 0.6194]]}}, "notes_on_the_results": {"notes": ["The relaxed crystal is itself among the listed phases, one from Alexandria.", "No lower state came from starting with parallel or opposed spins."]}, "run_times": {"relaxation_and_ground_state": ["The learned potential PET-MAD, first guess at the structure, which DFT may not use (10 atoms): 12 s on 4 vCPUs (AMD EPYC).", "r²SCAN single point, 3 runs (10 atoms): from 12 s (108 k-points, light settings) to 31 s (30 k-points, spin-polarised) on 4 vCPUs (AMD EPYC), summing to 60 s.", "r²SCAN single point, 9 runs: from 10 s (10 atoms, 108 k-points, spin-polarised, light settings) to 70 s (20 atoms, 72 k-points, spin-polarised, light settings) on 16 vCPUs (AMD EPYC), summing to 4.0 min.", "r²SCAN relaxation (10 atoms, 144 k-points, 6 steps): 16 s on 16 vCPUs (AMD EPYC).", "r²SCAN single point with band energies (10 atoms, 144 k-points, bands at 218 k-points): 28 s on 16 vCPUs (AMD EPYC).", "Together these used 80 vCPU-minutes."]}}